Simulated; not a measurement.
{"formula": "Na2RaSn", "space_group": "Pmmn", "property": "optical response and colour of a metal", "method": {"name": "r²SCAN", "program": "dft", "known_error": "In our tests on 21 metals, its reflectance near 633 nm missed the measured one by 4 percentage points in the median, but by 19 to 28 in copper, TiN and AuAl₂, and in an earlier test by 38 in VN."}, "notes": ["The spectrum is that of independent particles, without local fields or spin–orbit coupling. The free electrons' damping isn't calculated, but taken as 0.1 eV. The transitions between bands are smeared by 0.1 eV, and their lifetimes, which would smooth peaks and dips, are left out.", "A reflectance is a flat surface's at normal incidence, and the colour is that of its mirror reflection in daylight. They and ε are means over polarisations. The film is free-standing and has that mean ε, and the sunlight is AM1.5G. The sphere is far smaller than the wavelength, and a value for a range is a mean over photon energy. The dip is the lowest clear local minimum from 390 to 750 nm, and its place is only rough.", "The remaining notes are on the crystal's structure and ground state.", "Nearly all the compounds of Ra from which the hull is built are copies of like elements' compounds, so a missing competing phase is likelier than usual."], "caution": "Some of these results are doubtful; see the notes after them.", "structure": {"origin_choice": 2, "cell": {"a": 5.56, "b": 7.045, "c": 7.712}, "sites": [["Na", "4e", 0.25, 0.0236, 0.0997], ["Ra", "2a", 0.25, 0.25, 0.5669], ["Sn", "2b", 0.25, 0.75, 0.7568]], "relaxed_in": "r²SCAN", "starting_structure": "a guess, made by putting other elements into another crystal's structure, with its cell estimated from like compounds, by learned potentials and a fit to DFT's volumes"}, "values": {"unscreened_plasma_energy_of_free_electrons_eV": null, "polarisation_of_plasmon_and_onset": "none, as they are those of the mean ε", "lowest_plasmon_eV": null, "interband_onset_eV": null, "reflectance_percent": {"450 nm": 48, "550 nm": 52, "633 nm": 53, "650 nm": 54}, "permittivity_at_633_nm": {"ε1": -0.17, "ε2": 18}, "dip_in_reflectance": {"wavelength_nm": 470, "reflectance_percent": 46}, "interband_ε2": {"0.5 eV": 1.4, "0.75 eV": 3.7, "1 eV": 11, "1.25 eV": 14, "1.5 eV": 21, "2 eV": 17, "3 eV": 7.8, "5 eV": 2.7}, "plasmonic_quality_−ε1/ε2_at_633_nm": 0.01, "colour_CIELAB": {"L*": 77, "a*": -1, "b*": 3, "C*": 3}, "sunlight_absorbed_by_an_opaque_piece_percent": 51, "daylight_through_a_10_nm_film_percent": 29, "width_of_hyperbolic_range_eV": 0.0, "absorption_of_a_small_sphere_in_water_um2_per_um3": {"400 to 700 nm": 22, "700 to 1350 nm": 3.4}, "mean_interband_ε2_from_800_to_2500_nm": 10}, "ground_state": {"method": "r²SCAN", "program": "dft", "energy_above_hull_meV_per_atom": 0, "magnetic_order": "none"}, "notes_on_the_results": {"notes": ["In this method it is a semimetal, whose few free carriers depend on how the Fermi level is smeared. Their plasma energy comes out about 0.4 eV (0.6 along a, 0.4 along b and 0.3 along c), which is too rough to count as a value, and the plasmon gets none either.", "Up to 8 eV, the mean ε₂ of the transitions between bands has a local peak of 25 at 1.7 eV. It is already over 1 at 0.3 eV, the lowest energy that is looked at, so no onset is given.", "At 633 nm, by axis, ε is 1.9 + 15i along a, 4.4 + 20i along b and −6.8 + 18i along c. Depending on the polarisation, it reflects 47% along a, 50% along b and 61% along c, a contrast of 13 points by the unrounded values.", "The absorption of a small sphere of it in water has no strong, clear peak between 0.5 and 5 eV, but rises to 161 μm² per μm³ by 5 eV. The sphere's plasmon needs ε₁ near −3.5 and a small ε₂.", "From 1.78 eV to 2.26 eV, ε₁ is negative for one polarisation and positive for another. But to count as hyperbolic it has to be larger in size than ε₂ in both, and no such range is 0.05 eV wide. Within that stretch it comes nearest at 1.87 eV, where ε is 2.0 + 18i along a, 5.8 + 20i along b and −7.5 + 25i along c.", "The remaining notes are on the crystal's structure and ground state.", "The ground state's bands, in r²SCAN, touch or overlap only slightly, and that functional can close a real gap."]}, "run_times": {"this_property": ["r²SCAN single point with independent-particle optics (8 atoms, 210 k-points, 90 empty bands, k·p interpolation between the k-points): 51 min on 4 vCPUs (Intel Xeon)."]}}